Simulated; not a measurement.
{"formula": "Li3Mg2RuO6", "space_group": "C2/m", "property": "magnetic ground state among collinear orders", "method": {"name": "r²SCAN", "program": "dft", "known_error": "On insulators without a U in our tests, it told rightly whether a magnet has a net moment or is an antiferromagnet in 124 of 135, missed measured ordered moments by 0.4 μB on average, and gave an order to 9 of 22 that really have none. Its competing phases and elements may have used any of our builds. Put on one zero, their energies agreed within 0.13 meV per atom in nine of ten, but about one magnetic run in fifty ended in another state."}, "notes": ["The moments are spins alone, and a site's is that within a sphere whose radius is about 0.4 of its atom's shortest bond. That holds only a third to three quarters of a 4d or 5d ion's spin.", "A label such as O1 counts that element's sites, in the structure's order."], "caution": "Some of these results are doubtful; see the notes after them.", "structure": {"cell": {"a": 5.128, "b": 8.882, "c": 5.101, "beta": 109.62}, "sites": [["Li", "2a", 0, 0, 0], ["Li", "4g", 0, 0.3383, 0], ["Mg", "4h", 0, 0.1669, 0.5], ["Ru", "2d", 0, 0.5, 0.5], ["O", "4i", 0.2585, 0, 0.7282], ["O", "8j", 0.2351, 0.3413, 0.7308]], "relaxed_in": "r²SCAN", "starting_structure": "a calculated one from the Alexandria database"}, "values": {"magnetic_order": "antiferromagnetic", "kind_of_order_is_decided_in_this_method": true, "net_moment_μB_per_formula_unit": 0.0, "site_moments_μB": {"Ru": [1.63, -1.63], "O1": [0.12, -0.12], "O2": [0.11, -0.11]}, "list_of_orders": [{"order": "the ground state's order (spins opposed in all of the Ru–Ru pairs at 5.10 Å, 2/3 at 5.13 Å and all at 5.90 Å)", "energy_meV_per_magnetic_atom": -18.6}, {"order": "spins opposed in none of the Ru–Ru pairs at 5.10 Å, 2/3 at 5.13 Å and all at 5.90 Å", "energy_meV_per_magnetic_atom": -17.8}, {"order": "spins opposed in all of the Ru–Ru pairs at 5.10 Å, 2/3 at 5.13 Å and none at 5.90 Å", "energy_meV_per_magnetic_atom": -17.4}, {"order": "spins opposed in none of the Ru–Ru pairs at 5.10 Å, 2/3 at 5.13 Å and none at 5.90 Å", "energy_meV_per_magnetic_atom": -15.4}, {"order": "parallel spins", "energy_meV_per_magnetic_atom": 0}]}, "ground_state": {"method": "r²SCAN", "program": "dft", "energy_above_hull_meV_per_atom": 0}, "notes_on_the_results": {"notes": ["By their coarse meshes of k-points, the list's energies can be several meV off.", "Spins are opposed in all of the Ru–Ru pairs at 5.10 Å and in 2/3 at 5.13 Å.", "This is the lowest state found from seven collinear starts. The list's distances and energies, per Ru, are from rougher runs with fewer k-points, on the structure relaxed from parallel spins. With the two compared states relaxed and with the full k-points, this state lies 18.7 meV per Ru below parallel spins. The list leaves out further states, from −5.0 up.", "By our own fit to the orders' energies, the couplings compete. So a non-collinear order, which this search leaves out, may be lower.", "Without a U, the gap in r²SCAN of a compound with moments on an open d shell can be several times too narrow.", "The ground state leaves out spin–orbit coupling, which is strong on Ru, and can change or remove the moments, and with them the order and any gap."]}}